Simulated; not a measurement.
{"material": "R32 Ni₃S₂(10-11) on Pm-3m TiRe(110)", "family": "joints between two conductors", "design": {"substrate": "TiRe", "film": "Ni3S2", "fit": 1}, "method": "One abrupt interface between two stoichiometric slabs in vacuum, at 0 K, with the film strained to the substrate. Indices are on the axes of each space group's standard setting. Each crystal was relaxed beforehand in r²SCAN+rVV10 in VASP. The learned potential PET-MAD ranked its faces and endings, and with D3 chose the arrangement, and but for magnetic metals and some other magnets set the film's thinning and inner displacements and each slab's far face, which DFT holds as they are. r²SCAN+rVV10 in our DFT code (PAW, 480 eV, dipole correction) relaxed up to 6 Å on each side of the interface, and the same atoms of each slab alone, for up to three pairs of endings. The values are those of the pair with the highest work of separation less the cost of its two cuts, which is the potential's less what the bare slabs gain in DFT.", "check_against_measurements": {"summary": "The works were compared with published values for 30 pairs. The 6 pairs of solid elements, whose values rest on estimated surface energies, were 0.27 J/m² off (root mean square), but the 24 of a metal on a carbide, nitride or boride, mostly measured as liquid drops and then raised by 28% (the median by which the solid metals' calculated surface energies exceed their liquids' measured surface tensions), were 1.3 J/m² too high on average, and their differences hardly beat predicting none (1.15 against 1.26 J/m²). The work functions of 41 faces, nearly all of elements, were 0.31 eV off, and 0.11 eV too low on average. Works between other compounds, and the distance, are unchecked. About a fifth of the library was added after this comparison: most of its magnets, ordered alloys and semimetals, every crystal of over 24 atoms, and those with Pr, Nd or a noble gas.", "properties": {"work of separation": {"bar": "missed, with an error in a change of 1.18 J/m², against a bar of 0.45 and 1.44 for predicting no change", "least_change_taken_as_resolved": "1.45 J/m²"}, "contact potential": {"bar": "missed, with an error in a change of 0.41 eV, against a bar of 0.30 and 0.82 for predicting no change", "least_change_taken_as_resolved": "0.45 eV"}}}, "warnings": ["Nothing tests how far the two crystals would react in time, or whether this interface could be grown. Other faces, endings or oxygen contents can give very different values."], "substrate": {"formula": "TiRe", "space_group": "Pm-3m", "lattice_lengths_A": [3.097, 3.097, 3.097], "face": "(110)", "cells_in_the_ending": 1, "outer_planes_before_relaxing": "TiRe, TiRe at 2.2 Å", "on_the_relaxed_bare_face": "each element's outermost atom lies at a depth of 0.0 Å for Re and 0.0 Å for Ti", "bare_work_function_eV": 4.79}, "film": {"formula": "Ni3S2", "space_group": "R32", "lattice_lengths_A": [5.659, 5.659, 7.032], "face": "(10-11)", "cells_in_the_ending": 1, "outer_planes_before_relaxing": "NiS, Ni at 1.0 Å, NiS at 2.0 Å", "on_the_relaxed_bare_face": "each element's outermost atom lies at a depth of 0.0 Å for S and 0.2 Å for Ni", "note": "The lattice lengths are the unstrained crystal's, and the bare levels the strained film's.", "bare_work_function_eV": 4.69}, "fit": "5 cells of Ni₃S₂(10-11) on 6 of TiRe(110), with [2-31-1] along [1-10], in 81.4 Å² and 147 atoms; the film is strained by +2.9% and −2.2% in the plane and −0.1% along its normal", "values": {"work_of_separation_J_per_m2": 3.3, "shortest_distance_across_A": 2.27, "contact_potential_eV": -0.1}, "standard_errors": {}, "definitions": {"work_of_separation_J_per_m2": "The energy to part the interface into two relaxed slabs, with the film still strained.", "shortest_distance_across_A": "The shortest distance between an atom of the substrate and one of the film.", "contact_potential_eV": "The film's work function less the substrate's, on the bare faces that join."}, "search": ["the learned potential PET-MAD, with D3's dispersion, relaxed 32 placings, and has a work of separation of 3.85 J/m² for this one", "TiRe ends, before relaxing and in one cell of its face, in TiRe, TiRe at 2.2 Å", "Ni₃S₂ ends, before relaxing and in one cell of its face, in NiS, Ni at 1.0 Å, NiS at 2.0 Å", "Ni₃S₂ is chiral, and the search may have laid it in either hand"], "other_endings": [], "bonding": "shortest distance across 2.27 Å (S–Re, the film's atom first); contacts within 1.17 times their covalent radii and 0.7 Å of both atoms' shortest: S–Re 7.4 per nm² at 2.27–2.67 Å, Ni–Re 14.7 per nm² at 2.39–3.17 Å, S–Ti 8.6 per nm² at 2.39–3.06 Å, Ni–Ti 9.8 per nm² at 2.41–3.19 Å", "structure": {"cell_A": [[0.0, 8.759, 0.0], [-9.291, 0.0, 0.0], [0.0, 0.0, 36.0]], "symbols": "Ti Re Ti Re Ti Re Ti Re Ti Re Ti Re Ti Re Ti Re Ti Re Ti Re Ti Re Ti Re Ti Re Ti Re Ti Re Ti Re Ti Re Ti Re Ti Re Ti Re Ti Re Ti Re Ti Re Ti Re Ti Re Ti Re Ti Re Ti Re Ti Re Ti Re Ti Re Ti Re Ti Re Ti Re Ti Re Ti Re Ni S Ni S Ni Ni S Ni S Ni Ni S Ni S Ni Ni S Ni S Ni Ni S Ni S Ni Ni S Ni S Ni Ni S Ni S Ni Ni S Ni S Ni Ni S Ni S Ni Ni S Ni S Ni Ni S Ni S Ni Ni S Ni S Ni Ni S Ni S Ni Ni S Ni S Ni Ni S Ni S Ni", "substrate_atoms": 72, "positions_from_the_learned_potential_A": [[-6.19, 2.19, 6.51], [-4.64, 8.75, 6.59], [-6.19, 8.76, 8.7], [-4.64, 2.19, 8.64], [-6.19, 2.19, 10.85], [-4.64, 8.76, 10.86], [-6.19, 0.01, 13.04], [-4.64, 2.19, 13.03], [-6.2, 2.2, 15.21], [-4.65, 8.76, 15.23], [-6.2, 0.03, 17.38], [-4.56, 2.17, 17.32], [-6.19, 6.57, 6.51], [-4.64, 4.37, 6.59], [-6.19, 4.38, 8.7], [-4.64, 6.57, 8.64], [-6.19, 6.57, 10.85], [-4.64, 4.38, 10.86], [-6.2, 4.38, 13.05], [-4.65, 6.57, 13.04], [-6.2, 6.58, 15.17], [-4.64, 4.37, 15.24], [-6.16, 4.42, 17.4], [-4.68, 6.56, 17.42], [-3.1, 2.19, 6.51], [-1.55, 8.75, 6.59], [-3.09, 8.76, 8.7], [-1.55, 2.19, 8.64], [-3.1, 2.19, 10.85], [-1.55, 8.76, 10.86], [-3.1, 8.76, 13.04], [-1.54, 2.18, 13.04], [-3.06, 2.17, 15.2], [-1.56, 8.75, 15.25], [-3.12, 8.71, 17.38], [-1.51, 2.18, 17.51], [-3.1, 6.57, 6.51], [-1.55, 4.37, 6.59], [-3.09, 4.38, 8.7], [-1.55, 6.57, 8.64], [-3.1, 6.57, 10.85], [-1.55, 4.38, 10.86], [-3.1, 4.37, 13.04], [-1.55, 6.57, 13.03], [-3.1, 6.56, 15.2], [-1.55, 4.37, 15.23], [-3.06, 4.35, 17.33], [-1.55, 6.57, 17.51], [-9.29, 2.19, 6.51], [-7.74, 8.75, 6.59], [-9.29, 8.76, 8.7], [-7.74, 2.19, 8.64], [-0.0, 2.19, 10.85], [-7.74, 8.76, 10.86], [-9.29, 0.01, 13.05], [-7.74, 2.19, 13.05], [-9.27, 2.18, 15.24], [-7.75, 0.01, 15.27], [-0.07, 0.0, 17.4], [-7.7, 2.21, 17.52], [-9.29, 6.57, 6.51], [-7.74, 4.37, 6.59], [-9.29, 4.38, 8.7], [-7.74, 6.57, 8.64], [-0.0, 6.57, 10.85], [-7.74, 4.38, 10.86], [-9.29, 4.37, 13.05], [-7.75, 6.57, 13.02], [-0.03, 6.58, 15.17], [-7.72, 4.39, 15.25], [-9.29, 4.41, 17.29], [-7.83, 6.58, 17.27], [-0.33, 0.68, 29.34], [-0.17, 2.82, 29.49], [-2.08, 3.59, 28.5], [-3.06, 1.84, 27.46], [-9.13, 3.57, 27.41], [-0.23, 0.53, 25.48], [-0.22, 2.73, 25.43], [-2.07, 3.54, 24.46], [-3.04, 1.82, 23.46], [-9.07, 3.58, 23.45], [-0.21, 0.45, 21.49], [-0.28, 2.62, 21.51], [-2.13, 3.51, 20.19], [-3.17, 1.89, 19.22], [-1.69, 0.14, 19.38], [-4.05, 2.43, 29.34], [-3.88, 4.57, 29.49], [-5.79, 5.34, 28.5], [-6.78, 3.59, 27.46], [-3.56, 5.33, 27.41], [-3.95, 2.28, 25.48], [-3.94, 4.48, 25.43], [-5.79, 5.29, 24.46], [-6.77, 3.59, 23.46], [-3.45, 5.36, 23.44], [-3.94, 2.38, 21.51], [-3.78, 4.52, 21.41], [-5.58, 5.2, 20.38], [-6.94, 3.58, 19.49], [-5.54, 1.96, 19.54], [-7.76, 4.18, 29.34], [-7.6, 6.32, 29.49], [-0.22, 7.1, 28.5], [-1.2, 5.34, 27.46], [-7.27, 7.08, 27.41], [-7.66, 4.03, 25.48], [-7.65, 6.23, 25.43], [-0.21, 7.04, 24.46], [-1.15, 5.32, 23.46], [-7.21, 7.07, 23.42], [-7.67, 4.05, 21.49], [-7.53, 6.26, 21.3], [-9.17, 7.14, 19.73], [-1.01, 5.3, 19.45], [-9.14, 3.29, 19.45], [-2.19, 5.94, 29.34], [-2.02, 8.07, 29.49], [-3.93, 0.09, 28.5], [-4.92, 7.1, 27.46], [-1.7, 0.07, 27.41], [-2.09, 5.79, 25.48], [-2.08, 7.98, 25.43], [-3.93, 0.04, 24.46], [-4.87, 7.06, 23.49], [-1.64, 0.08, 23.45], [-1.91, 5.83, 21.47], [-2.0, 8.03, 21.38], [-3.91, 0.23, 20.46], [-4.6, 7.21, 19.59], [-3.26, 5.58, 19.47], [-5.91, 7.69, 29.34], [-5.74, 1.06, 29.49], [-7.65, 1.84, 28.5], [-8.63, 0.09, 27.46], [-5.41, 1.82, 27.41], [-5.8, 7.54, 25.48], [-5.8, 0.97, 25.43], [-7.65, 1.79, 24.46], [-8.61, 0.04, 23.46], [-5.33, 1.88, 23.49], [-5.68, 7.51, 21.52], [-5.73, 0.99, 21.55], [-7.65, 1.73, 20.67], [-7.88, 0.13, 19.26], [-6.71, 7.01, 19.33]], "relaxed_positions_A": [[-6.19, 2.19, 6.51], [-4.64, 8.75, 6.59], [-6.19, 8.76, 8.7], [-4.64, 2.19, 8.64], [-6.19, 2.19, 10.85], [-4.64, 8.76, 10.86], [-6.18, -0.01, 13.05], [-4.64, 2.18, 13.04], [-6.19, 2.18, 15.23], [-4.63, 8.74, 15.26], [-6.16, 0.01, 17.42], [-4.57, 2.15, 17.37], [-6.19, 6.57, 6.51], [-4.64, 4.37, 6.59], [-6.19, 4.38, 8.7], [-4.64, 6.57, 8.64], [-6.19, 6.57, 10.85], [-4.64, 4.38, 10.86], [-6.19, 4.37, 13.05], [-4.64, 6.55, 13.04], [-6.19, 6.55, 15.19], [-4.62, 4.34, 15.26], [-6.15, 4.42, 17.43], [-4.61, 6.52, 17.42], [-3.1, 2.19, 6.51], [-1.55, 8.75, 6.59], [-3.09, 8.76, 8.7], [-1.55, 2.19, 8.64], [-3.1, 2.19, 10.85], [-1.55, 8.76, 10.86], [-3.09, 8.75, 13.05], [-1.53, 2.18, 13.04], [-3.05, 2.16, 15.21], [-1.55, 8.74, 15.26], [-3.11, 8.69, 17.41], [-1.43, 2.16, 17.5], [-3.1, 6.57, 6.51], [-1.55, 4.37, 6.59], [-3.09, 4.38, 8.7], [-1.55, 6.57, 8.64], [-3.1, 6.57, 10.85], [-1.55, 4.38, 10.86], [-3.09, 4.36, 13.05], [-1.54, 6.56, 13.04], [-3.08, 6.54, 15.22], [-1.53, 4.36, 15.26], [-3.03, 4.32, 17.37], [-1.54, 6.55, 17.56], [-9.29, 2.19, 6.51], [-7.74, 8.75, 6.59], [-9.29, 8.76, 8.7], [-7.74, 2.19, 8.64], [-0.0, 2.19, 10.85], [-7.74, 8.76, 10.86], [-9.28, -0.0, 13.05], [-7.73, 2.18, 13.05], [-9.25, 2.17, 15.25], [-7.72, -0.0, 15.28], [-0.06, -0.02, 17.39], [-7.67, 2.17, 17.57], [-9.29, 6.57, 6.51], [-7.74, 4.37, 6.59], [-9.29, 4.38, 8.7], [-7.74, 6.57, 8.64], [-0.0, 6.57, 10.85], [-7.74, 4.38, 10.86], [-9.28, 4.37, 13.05], [-7.74, 6.56, 13.03], [-0.02, 6.56, 15.2], [-7.71, 4.37, 15.26], [-9.25, 4.4, 17.33], [-7.8, 6.58, 17.3], [-0.34, 0.69, 29.39], [-0.17, 2.83, 29.54], [-2.08, 3.6, 28.55], [-3.07, 1.85, 27.51], [-9.14, 3.59, 27.46], [-0.24, 0.54, 25.53], [-0.23, 2.74, 25.48], [-2.08, 3.55, 24.51], [-3.06, 1.84, 23.5], [-9.1, 3.59, 23.5], [-0.24, 0.45, 21.49], [-0.3, 2.64, 21.56], [-2.14, 3.53, 20.33], [-3.1, 1.94, 19.19], [-1.67, 0.13, 19.37], [-4.06, 2.44, 29.39], [-3.89, 4.58, 29.54], [-5.8, 5.36, 28.55], [-6.78, 3.6, 27.51], [-3.56, 5.34, 27.46], [-3.95, 2.29, 25.53], [-3.95, 4.49, 25.48], [-5.8, 5.3, 24.51], [-6.79, 3.61, 23.51], [-3.47, 5.37, 23.48], [-4.0, 2.41, 21.54], [-3.85, 4.54, 21.46], [-5.64, 5.26, 20.4], [-6.99, 3.66, 19.55], [-5.63, 1.98, 19.52], [-7.77, 4.2, 29.39], [-7.61, 6.33, 29.54], [-0.23, 7.11, 28.55], [-1.21, 5.36, 27.51], [-7.28, 7.09, 27.46], [-7.67, 4.05, 25.53], [-7.66, 6.24, 25.48], [-0.22, 7.06, 24.51], [-1.17, 5.34, 23.49], [-7.21, 7.1, 23.47], [-7.71, 4.09, 21.55], [-7.56, 6.3, 21.37], [-9.21, 7.17, 19.76], [-1.07, 5.3, 19.51], [-9.17, 3.36, 19.51], [-2.2, 5.95, 29.39], [-2.03, 8.08, 29.54], [-3.94, 0.1, 28.55], [-4.93, 7.11, 27.51], [-1.71, 0.08, 27.46], [-2.1, 5.8, 25.53], [-2.09, 7.99, 25.48], [-3.94, 0.05, 24.51], [-4.89, 7.08, 23.52], [-1.65, 0.09, 23.48], [-1.97, 5.86, 21.5], [-2.06, 8.06, 21.39], [-3.94, 0.29, 20.42], [-4.67, 7.28, 19.56], [-3.33, 5.59, 19.51], [-5.91, 7.7, 29.39], [-5.75, 1.08, 29.54], [-7.66, 1.85, 28.55], [-8.64, 0.1, 27.51], [-5.42, 1.83, 27.46], [-5.81, 7.55, 25.53], [-5.8, 0.99, 25.48], [-7.65, 1.8, 24.51], [-8.63, 0.05, 23.5], [-5.34, 1.89, 23.54], [-5.71, 7.58, 21.55], [-5.75, 1.05, 21.58], [-7.69, 1.77, 20.71], [-7.94, 0.16, 19.31], [-6.77, 7.07, 19.39]], "largest_force_eV_per_A": 0.07}, "run_times": ["structure search with the learned potential PET-MAD and D3 (147 atoms): 271 s on 16 vCPUs (AMD EPYC).", "r²SCAN+rVV10 relaxation of a slab in our DFT code, 3 runs (72 to 147 atoms): 68 to 457 s each on 16 vCPUs (AMD EPYC).", "r²SCAN+rVV10 single point of a slab in our DFT code, 3 runs (72 to 147 atoms): 74 to 423 s each on 16 vCPUs (AMD EPYC)."]}